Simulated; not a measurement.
{"formula": "CaGe2NbO7", "space_group": "C2", "property": "electric field gradients and quadrupole couplings", "method": {"name": "r²SCAN", "program": "dft", "known_error": "In our tests on 74 crystals, none a known magnet or with a U, 83 quadrupole couplings lay typically 10% from the measured ones, but small ones can be far off, and in four salts with nearly degenerate d orbitals Fe's Mössbauer splittings were mostly 1.6 to 3 times too large."}, "notes": ["The gradients are for atoms at rest. Vzz is the tensor's principal value of largest size. A coupling is the size of eQVzz/h, for the isotope's tabulated quadrupole moment Q (Stone, IAEA, INDC(NDS)-0833, 2021). A site's number counts its element's sites in the structure's order.", "The gradients are those of the magnetic state, whose order, uneven filling of the orbitals or slight distortion can give a site a gradient or an asymmetry that the structure's symmetry forbids. Where it makes a site's atoms differ, the largest is given. An NQR line leaves out the hyperfine field of that order, which would split it.", "The remaining notes are on the crystal's structure and ground state.", "r²SCAN can choose the wrong magnetic order, or give one to a crystal that really has none."], "caution": "Some of these results are doubtful; see the notes after them.", "values": {"sites": {"Ca": {"Vzz_1e21_V_per_m2": 4.46, "asymmetry": 0.7, "isotope": "43Ca", "quadrupole_coupling_size_MHz": 4.4, "highest_NQR_line_MHz": 0.894}, "Ge": {"Vzz_1e21_V_per_m2": -6.06, "asymmetry": 0.85, "isotope": "73Ge", "quadrupole_coupling_size_MHz": 28.7, "highest_NQR_line_MHz": 4.49}, "Nb": {"Vzz_1e21_V_per_m2": 5.45, "asymmetry": 0.01, "Vzz_axis": "at 25° to its shortest bond (to O)", "isotope": "93Nb", "quadrupole_coupling_size_MHz": 42.1, "highest_NQR_line_MHz": 7.02}, "O1": {"Vzz_1e21_V_per_m2": 10.5, "asymmetry": 0.53, "isotope": "17O", "quadrupole_coupling_size_MHz": 6.53, "highest_NQR_line_MHz": 1.87}, "O2": {"Vzz_1e21_V_per_m2": 9.8, "asymmetry": 0.33, "isotope": "17O", "quadrupole_coupling_size_MHz": 6.07, "highest_NQR_line_MHz": 1.78}, "O3": {"Vzz_1e21_V_per_m2": 10.4, "asymmetry": 0.39, "isotope": "17O", "quadrupole_coupling_size_MHz": 6.42, "highest_NQR_line_MHz": 1.87}, "O4": {"Vzz_1e21_V_per_m2": 7.39, "asymmetry": 0.09, "isotope": "17O", "quadrupole_coupling_size_MHz": 4.57, "highest_NQR_line_MHz": 1.37}}}, "structure": {"cell": {"a": 6.924, "b": 8.741, "c": 4.84, "beta": 100.25}, "sites": [["Ca", "2a", 0, 0, 0], ["Ge", "4c", 0.2214, 0.2833, 0.4213], ["Nb", "2a", 0, 0.6082, 0], ["O", "2b", 0, 0.2068, 0.5], ["O", "4c", 0.1113, 0.7926, 0.2665], ["O", "4c", 0.1919, 0.4535, 0.2333], ["O", "4c", 0.2234, 0.6332, 0.7972]], "relaxed_in": "r²SCAN", "starting_structure": "a calculated one from the Alexandria database"}, "ground_state": {"method": "r²SCAN", "program": "dft", "energy_above_hull_meV_per_atom": 105, "magnetic_order": "ferromagnetic"}, "notes_on_the_results": {"notes": ["By Löwdin's projections, Nb's d orbitals hold 3.12 electrons, and dxy + dx²−y² − (dxz + dyz)/2 − dz² is +0.44, with z along the axis of Vzz. These counts move charge from anions to cations, so they compare only between sites with like neighbours, and to about 0.03 electron. A positive imbalance makes Vzz more positive, but uneven p orbitals, which aren't counted, often outweigh it.", "Where the asymmetry is near 1, Vzz's sign and axis say little.", "The remaining notes are on the crystal's structure and ground state.", "Without a U, the gap in r²SCAN of a compound with moments on an open d shell can be several times too narrow."]}, "run_times": {"this_property": ["r²SCAN single point with electric field gradients (11 atoms, 384 k-points, spin-polarised): 32 s on 16 vCPUs (AMD EPYC).", "r²SCAN single point (11 atoms, 384 k-points, spin-polarised): 39 s on 16 vCPUs (AMD EPYC).", "Together these used 19 vCPU-minutes."]}}